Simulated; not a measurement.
{"formula": "Rb2ReF7", "space_group": "C2/c", "property": "magnetic ordering temperature, exchange couplings and magnons", "method": {"name": "r²SCAN fit to collinear orders' energies, with a classical Monte Carlo", "program": "The DFT code and UppASD 6.0.2", "known_error": "On insulators in our tests, it came within a quarter of the measured ordering temperature for 8 of 17, and was mostly too high."}, "notes": ["These values belong to the calculated collinear order, which may well not be the real one, and another order would have others.", "The couplings are from the energies of collinear orders, with the relaxed crystal held. 16 runs were made, in cells of up to 40 atoms. The k-meshes have 16 to 36 points.", "The model leaves out anisotropy, which can hold a collinear order against a small gain.", "The Curie–Weiss temperature is much rougher than an ordering temperature, and can have the wrong sign where couplings compete.", "A coupling's neighbours are the number of such pairs that an atom of its first site has, on average.", "With the same couplings, quantum spins S would have mean-field and Curie–Weiss temperatures (S + 1)/S times as large as these classical ones.", "The values leave out spin–orbit coupling.", "The remaining notes are on the crystal's structure and ground state.", "With spin–orbit coupling a gap in r²SCAN is usually too narrow, so it needn't be nearer the real one than the gap without.", "The magnetic orders were compared without spin–orbit coupling, which is strong on Re, and can change which is lowest.", "r²SCAN can choose the wrong magnetic order, or give one to a crystal that really has none."], "caution": "Some of these results are doubtful; see the notes after them.", "values": {"neel_temperature_K": null, "mean_field_temperature_K": null, "curie_weiss_temperature_K": -0.97, "model_keeps_the_order": false, "magnon_bandwidth_meV": null, "mean_spins_with_what_they_induce_μB": {"Re": 2.0}, "chief_couplings": [{"pair": "Re–Re", "distance_Å": 5.09, "neighbours": 2, "spins": "opposed", "J_meV": 0.04}, {"pair": "Re–Re", "distance_Å": 5.79, "neighbours": 2, "spins": "opposed", "J_meV": -0.09}, {"pair": "Re–Re", "distance_Å": 6.34, "neighbours": 2, "spins": "opposed", "J_meV": -0.07}, {"pair": "Re–Re", "distance_Å": 6.37, "neighbours": 2, "spins": "parallel", "J_meV": -0.01}, {"pair": "Re–Re", "distance_Å": 7.73, "neighbours": 2, "spins": "opposed", "J_meV": 0.0}, {"pair": "Re–Re", "distance_Å": 7.8, "neighbours": 4, "spins": "parallel", "J_meV": 0.0}, {"pair": "Re–Re", "distance_Å": 7.97, "neighbours": 4, "spins": "parallel", "J_meV": 0.0}]}, "structure": {"cell": {"a": 14.236, "b": 6.374, "c": 10.276, "beta": 134.67}, "sites": [["Rb", "8f", 0.1595, 0.1845, 0.2383], ["Re", "4e", 0, 0.7087, 0.25], ["F", "4e", 0, 0.4036, 0.25], ["F", "8f", 0.0828, 0.0414, 0.9073], ["F", "8f", 0.0937, 0.2976, 0.6753], ["F", "8f", 0.1597, 0.3833, 0.9921]], "relaxed_in": "r²SCAN", "starting_structure": "a calculated one from the Alexandria database"}, "ground_state": {"method": "r²SCAN", "program": "dft", "energy_above_hull_meV_per_atom": 17, "magnetic_order": "antiferromagnetic", "kind_of_order_is_decided_in_this_method": false}, "notes_on_the_results": {"notes": ["They are fitted to E = −Σ J e·e over pairs of unit vectors, so a positive J favours parallel spins. There are 7 couplings, out to 8.0 Å, which take in those of longer bonds. The fit misses the energies by 0.00 meV per spin, where those energies span 0.38 meV per spin. One of the orders lies 0.08 meV per spin below the calculated order.", "All of one atom's couplings add up to: Re +0.20 meV. In such a sum each counts as positive where it favours this order. In the model, parallel spins lie 0.23 meV per spin above this order, with the structure held.", "Cooled in UppASD, the model ends in another collinear order, 0.08 meV per spin below this order. That gain is 44.8% of the cooled state's energy. In that state the Re–Re pairs at 5.09 Å that are opposed in this order have a mean cosine of +1.00, and the Re–Re pairs at 7.80 Å that are parallel in this order have a mean cosine of −1.00.", "In a classical Monte Carlo (UppASD) the cooled state orders at 1.0 K, against 1.4 K in mean field. Since that state isn't the collinear order that was calculated, neither of its temperatures is given as a value.", "The remaining notes are on the crystal's structure and ground state.", "The crystal lies 17 meV per atom above another structure of this formula, one built by analogy with a form of Rb₂TaF₇, in space group Pmmn.", "The magnetic order is undecided, since the lowest states are too close to rank with confidence.", "Without a U, the gap in r²SCAN of a compound with moments on an open d shell can be several times too narrow."]}, "run_times": {"this_property": ["r²SCAN single point, 2 runs (20 atoms, 36 k-points, spin-polarised): 30 to 46 s each on 4 vCPUs (Intel Xeon).", "r²SCAN single point, 14 runs (40 atoms, spin-polarised): from 11 s (18 k-points) to 40 s (16 k-points) on 16 vCPUs (Intel Xeon), summing to 5.5 min.", "UppASD, classical Heisenberg Monte Carlo temperature scan with the model's ground state (2 spins and 18 couplings per cell, supercells of some thousands of spins): 40 s on 16 vCPUs (AMD EPYC).", "Together these used 1.7 vCPU-hours."]}}